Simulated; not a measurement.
{"formula": "CaCuAl6", "space_group": "P4/mmm", "property": "optical response and colour of a metal", "method": {"name": "r²SCAN", "program": "dft", "known_error": "In our tests on 21 metals, its reflectance near 633 nm missed the measured one by 4 percentage points in the median, but by 19 to 28 in copper, TiN and AuAl₂, and in an earlier test by 38 in VN."}, "notes": ["The spectrum is that of independent particles, without local fields or spin–orbit coupling. The free electrons' damping isn't calculated, but taken as 0.1 eV. The transitions between bands are smeared by 0.1 eV, and their lifetimes, which would smooth peaks and dips, are left out.", "A reflectance is a flat surface's at normal incidence, and the colour is that of its mirror reflection in daylight. They and ε are means over polarisations. The film is free-standing and has that mean ε, and the sunlight is AM1.5G. The sphere is far smaller than the wavelength, and a value for a range is a mean over photon energy.", "The lowest plasmon is taken as the first energy at which ε₁ rises through zero with an ε₂ under 2, or under 5 if that zero is sharp. The strongest peak of energy loss can lie far higher. Over 8 eV ε₁ often grazes zero, so the plasmon can be many eV wide, and another zero could have counted. Its energy hasn't been tested against measurement."], "structure": {"cell": {"a": 4.177, "c": 8.58}, "sites": [["Ca", "1a", 0, 0, 0], ["Cu", "1b", 0, 0, 0.5], ["Al", "2h", 0.5, 0.5, 0.1491], ["Al", "4i", 0, 0.5, 0.3365]], "relaxed_in": "r²SCAN", "starting_structure": "a calculated one from the Alexandria database"}, "values": {"unscreened_plasma_energy_of_free_electrons_eV": 4.48, "least_unscreened_plasma_energy_over_polarisations_eV": 3.85, "polarisation_of_plasmon_and_onset": "across c", "lowest_plasmon_eV": 14.35, "interband_onset_eV": null, "reflectance_percent": {"450 nm": 66, "550 nm": 61, "633 nm": 55, "650 nm": 55}, "permittivity_at_633_nm": {"ε1": 8.7, "ε2": 27}, "interband_ε2": {"0.5 eV": 41, "0.75 eV": 41, "1 eV": 33, "1.25 eV": 25, "1.5 eV": 26, "2 eV": 28, "3 eV": 25, "5 eV": 4.0}, "colour_CIELAB": {"L*": 82, "a*": -1, "b*": -5, "C*": 5}, "sunlight_absorbed_by_an_opaque_piece_percent": 39, "daylight_through_a_10_nm_film_percent": 12, "width_of_hyperbolic_range_eV": 0.0, "absorption_of_a_small_sphere_in_water_um2_per_um3": {"400 to 700 nm": 7.9, "700 to 1350 nm": 4.7}, "mean_interband_ε2_from_800_to_2500_nm": 33}, "ground_state": {"method": "r²SCAN", "program": "dft", "energy_above_hull_meV_per_atom": 14, "magnetic_order": "none"}, "notes_on_the_results": {"notes": ["The free electrons' plasma energy is 4.48 eV (4.8 across c and 3.9 along c). The plasmon is given for light polarised across c, where the crystal conducts best. That polarisation's ε₁ first rises through zero at 1.22 eV, but with an ε₂ of 23 that is too damped to count as a plasmon. The lowest zero that is sharp, or has little loss, is the plasmon at 14.35 eV.", "Up to 8 eV, the mean ε₂ of the transitions between bands has local peaks of 42 at 0.6 eV and 35 at 2.2 eV. For light polarised across c, the ε₂ of the transitions between bands is already over 1 at 0.3 eV, the lowest energy that is looked at, so no onset is given. A clear window, in which it stays under 1 just above the plasmon, is looked for only where the plasmon lies under 5 eV.", "At 633 nm, depending on the polarisation, it reflects 53% across c and 59% along c, a contrast of 5 points by the unrounded values.", "The absorption of a small sphere of it in water has no strong, clear peak between 0.5 and 5 eV, but rises to 81 μm² per μm³ by 5 eV. The sphere's plasmon needs ε₁ near −3.5 and a small ε₂.", "From 0.61 eV to 1.21 eV, ε₁ is negative for one polarisation and positive for another, and that is the widest of several such stretches. But to count as hyperbolic it has to be larger in size than ε₂ in both, and no such range is 0.05 eV wide. Within that stretch it comes nearest at 0.76 eV, where ε is −16 + 43i across c and 12 + 48i along c."]}, "run_times": {"this_property": ["r²SCAN single point with independent-particle optics (8 atoms, 384 k-points, 192-point k-mesh for the optics, 73 bands, k·p interpolation between the k-points): 35 s on 4 vCPUs (AMD EPYC)."]}}